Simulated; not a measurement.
{"formula": "Cu2Mg0.25Mn0.75SiSe4", "space_group": "Pmn2_1", "property": "random alloy", "of": {"alloy": "Cu2Mg1-xMnxSiSe4", "x": 0.75}, "method": {"name": "r²SCAN on a special quasirandom cell of 128 atoms, at 0 K and without the entropy of mixing; the gap is HSE06's without spin–orbit coupling, from that cell's highest filled level to its lowest empty one", "program": "The DFT code, and icet 4.0 for the arrangement", "known_error": "We have no test on such alloys, and in our tests on seven alloys with a gap and no moments, whose interaction parameters were between 0 and 0.25 eV, those lay 0.03 eV from measured or fitted values on average, usually above."}, "notes": ["In our tests two codes' mixing energies differed by up to 1.3 meV per atom, which here would be 0.06 eV in the interaction parameter.", "Without a U, r²SCAN's gap in a compound with moments on an open d shell can be several times too narrow, or missing.", "r²SCAN can choose the wrong magnetic order for an end member, or give one to a crystal that really has none.", "The cell holds only 4 Mg atoms, so it is a rough stand-in for a random alloy.", "The distances are means over each shared site's 4 nearest atoms."], "structure": {"cell": {"a": 7.915, "b": 6.762, "c": 6.5}, "sites": [["Cu", "4b", 0.2477, 0.1768, 0], [{"Mg": 0.25, "Mn": 0.75}, "2a", 0, 0.3455, 0.4894], ["Si", "2a", 0, 0.675, 0.9908], ["Se", "2a", 0, 0.3519, 0.8828], ["Se", "2a", 0, 0.6925, 0.3446], ["Se", "4b", 0.2337, 0.8397, 0.8685]], "relaxed_in": "r²SCAN", "starting_structure": "one between the relaxed Cu2MgSiSe4 and Cu2MnSiSe4, both begun in the structure of Cu2MgSiSe4, which is a measured one from the Crystallography Open Database"}, "values": {"band_gap_eV": null, "mixing_energy_meV_per_atom": 0.1, "interaction_parameter_eV_per_shared_site": 0.006, "formation_energy_eV_per_atom": -0.544, "net_spin_moment_μB_per_atom": 0.0, "mean_sizes_of_spin_moments_in_atomic_spheres_μB": {"Mn": 4.27}, "density_g_per_cm3": 4.95, "volume_Å3_per_atom": 21.75, "volume_above_vegards_law_percent": -0.1, "mean_nearest_neighbour_distances_Å": {"Mg–Se": 2.58, "Mn–Se": 2.55}}, "ground_state": {"method": "r²SCAN", "program": "dft", "energy_above_hull_meV_per_atom": 6}, "notes_on_the_results": {"notes": ["Its gap in HSE06 has no value. The magnetic cell is over our size limit for HSE06, of about 1370 valence electrons.", "Among measured and predicted phases the hull is of Cu3SiSe4 (I-42m), MnSe (F-43m), Mg2SiSe4 (Pnma), SiSe2 (P2_1/c) and Cu4Si (P2_13), and lies 6 meV per atom below the end members in this structure, from which the mixing energy is taken.", "The cell's spins were started in the antiferromagnetic order that was found for Cu2MnSiSe4. No other start was tried, so a lower state may exist, and a real alloy's spins may be disordered. The mixing energy is taken from each end member's own lowest state, which for Cu2MgSiSe4 has no moments.", "The structure is the supercell's average, in Cu2MgSiSe4's symmetry, and the atoms lie up to 0.03 Å from its sites. A learned potential took the relaxation's first steps, and DFT finished it.", "The formation energy is relative to fcc Cu, antiferromagnetic δ-Mn (lower in r²SCAN than its usual form), hcp Mg, diamond Si and trigonal Se.", "The MnSe on the hull lies 40 meV per atom below its usual form, which is in space group Fm-3m (COD 1541251).", "The SiSe₂ on the hull lies 9 meV per atom below a measured form, which is in space group Ibam (COD 2107125)."]}, "run_times": {"this_property": ["r²SCAN single point, 2 runs (16 atoms): 31 s (120 k-points) and 72 s (36 k-points, spin-polarised) on 4 vCPUs.", "r²SCAN relaxation (16 atoms, 36 k-points, 5 steps): 42 s on 4 vCPUs (Intel Xeon 6975P-C).", "r²SCAN single point with band energies (16 atoms, 36 k-points, bands at 66 k-points): 22 s on 16 vCPUs (AMD EPYC).", "r²SCAN single point with band energies (16 atoms, 36 k-points, bands at 4 k-points): 26 s on 4 vCPUs (Intel Xeon 6975P-C).", "The learned potential PET-OMat, first guess at the structure, which DFT may not use (16 atoms): 10 s on 4 vCPUs (Intel Xeon).", "r²SCAN single point, 8 runs (spin-polarised): from 21 s (16 atoms, 3×3×3 k-mesh, light settings) to 46 s (32 atoms, 12 k-points, light settings) on 4 vCPUs, summing to 3.8 min.", "r²SCAN single point, 8 runs (spin-polarised): from 18 s (32 atoms, 12 k-points, light settings) to 10 min (128 atoms, 18 k-points) on 16 vCPUs (AMD EPYC), summing to 13 min.", "r²SCAN relaxation, 2 runs (spin-polarised): 31 s (16 atoms, 54 k-points, 5 steps) and 3.9 min (128 atoms, 6 k-points, 4 steps) on 16 vCPUs (AMD EPYC).", "r²SCAN single point with band energies, 5 runs (spin-polarised): from 47 s (32 atoms, 54 k-points, bands at 5 k-points) to 32 min (128 atoms, 18 k-points, bands at 38 k-points) on 16 vCPUs (AMD EPYC), summing to 77 min.", "The learned potential PET-OMat, relaxations of the shaken end members, with the choice of their supercell (128 atoms): 31 s on 4 vCPUs (Intel Xeon).", "icet and the learned potential PET-OMat, search for a special quasirandom structure, and its relaxation to start DFT from (128 atoms): 50 s on 4 vCPUs (AMD EPYC).", "Together these used 26 vCPU-hours.", "Its runs, timed or not, include those on its pure end members."]}}